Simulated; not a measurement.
{"formula": "RbAcF4", "space_group": "P4/mmm", "property": "refractive index and optical absorption", "method": {"name": "r²SCAN by independent particles, moved to HSE06's gap, without excitons, local fields, phonons or spin–orbit coupling", "program": "dft", "known_error": "In our tests on 54 crystals with direct gaps over 1.2 eV, it missed the refractive index measured below the gap by 3% on average, while Abbe numbers were about a quarter too high, and absorption near the edge was often only half the measured."}, "notes": ["The onsets rest on HSE06's gap, which is too narrow in such halides, and leave out excitons, which lower a real edge and so take back part of that error. In our tests on five, that gap lay from 1.5 eV under the measured edge of absorption to 0.3 above it.", "The remaining notes are on the crystal's structure and ground state.", "The gap of a halide in r²SCAN is typically 25 to 35% too narrow, by our tests."], "caution": "Some of these results are doubtful; see the notes after them.", "structure": {"cell": {"a": 4.24, "c": 6.531}, "sites": [["Rb", "1a", 0, 0, 0], ["Ac", "1d", 0.5, 0.5, 0.5], ["F", "4i", 0, 0.5, 0.2899]], "relaxed_in": "r²SCAN", "starting_structure": "a calculated one from the Alexandria database"}, "values": {"refractive_index_at_long_wavelengths": 1.48, "electronic_permittivity": 2.2, "refractive_index_at_589_nm": 1.49, "birefringence_at_long_wavelengths": 0.008, "birefringence_at_589_nm": 0.008, "abbe_number": 98, "onset_of_direct_absorption_at_1_per_μm_eV": 8.61, "onset_above_band_gap_eV": 0.22, "onset_of_direct_absorption_at_10_per_μm_eV": 9.49, "direct_absorption_at_589_nm_per_μm": 0, "efficiency_of_an_ideal_solar_cell_0.5_μm_thick_by_direct_absorption_percent": 0.0}, "ground_state": {"method": "r²SCAN", "program": "dft", "energy_above_hull_meV_per_atom": 21, "magnetic_order": "none"}, "notes_on_the_results": {"notes": ["Every transition is moved up by 1.29 eV, which makes the least direct gap 8.58 eV, as in HSE06. The band gap in HSE06 is 8.39 eV, and without phonons nothing is absorbed between the two.", "The transition across r²SCAN's least direct gap, at Γ, is allowed: its Kane energy 2|p|²/m is 3.30 eV, as a mean over polarisations (5.0 across c and 0.00 along c). That is summed over the 2 transitions within about 0.03 eV of the lowest. Another strong transition lies only 0.11 eV higher, and isn't counted.", "Some polarisation reaches 1 per μm at 8.59 eV, and at 8.70 eV all of them do, a spread of 0.11 eV. By axis, it is first reached at 8.59 eV across c and 8.70 eV along c.", "Up to 16 eV, the mean ε₂, smoothed by 0.1 eV, has peaks of 0.98 at 10.4 eV and 4.1 at 13.0 eV.", "Spin–orbit coupling, which is left out, narrows the least direct gap by 0.28 eV, and may move the onsets by as much.", "The remaining notes are on the crystal's structure and ground state.", "The crystal lies 21 meV per atom above another structure of this formula, one built by analogy with a form of RbLaF₄, in space group Pnma."]}, "run_times": {"this_property": ["HSE06 single point with band energies (6 atoms, 75 k-points, bands at 6 k-points): 8 s on 16 vCPUs (AMD EPYC).", "r²SCAN single point with independent-particle optics, 2 runs (6 atoms, 150 k-points): 10 s (1 k-point for the optics, 30 empty bands) and 74 s (39 empty bands, k·p interpolation between the k-points) on 4 vCPUs (AMD EPYC).", "Together these used 7.7 vCPU-minutes."]}}